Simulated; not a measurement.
{"formula": "Cs3SmP2S8", "space_group": "P2_1/c", "property": "surface energy and band edges", "of": {"face": "(1 0 0)", "termination": "Cs, with S at 0.38 Å beneath it as cut"}, "method": {"name": "r²SCAN+rVV10 on a slab, with HSE06 for the band edges that are marked so", "program": "our DFT code", "known_error": "In our tests on ten faces, ionisation energies were on average 0.4 eV off in HSE06 and 0.8 in r²SCAN, and up to 1.1 and 1.7 too low (MgO), and seven faces' affinities 0.3 and 0.4 eV off on average, and up to 0.9 and 1.2; the surface energy is untested."}, "notes": ["The cut breaks 17.7 Cs–S (3.45 to 4.14 Å) bonds per nm², for the two new faces together.", "The band edges leave out the 4f levels of Sm, which may really lie in the gap and set the ionisation energy or the affinity.", "The slab is bare and stoichiometric. A learned potential (PET-OMat) chose its cut and starting positions, from which r²SCAN+rVV10 relaxed it, with its middle held. A reconstruction may have been missed.", "The remaining notes are on the crystal's structure and ground state.", "Sm is calculated as trivalent, with its 4f electrons held in the core, so their moment and levels are left out. Its PAW file is pslibrary's, regenerated with an added f projector that was set by agreement with VASP.", "Sm's empty 4f level may really lie below the conduction band, and narrow the gap.", "The gap in r²SCAN+rVV10 is usually too narrow, unless a real 4f level lies inside it."], "structure": {"cell": {"a": 15.267, "b": 6.894, "c": 19.723, "beta": 130.1}, "sites": [["Cs", "4e", 0.055, 0.2455, 0.1047], ["Cs", "4e", 0.1573, 0.2391, 0.3786], ["Cs", "4e", 0.4207, 0.7457, 0.5242], ["Sm", "4e", 0.3508, 0.7329, 0.7278], ["P", "4e", 0.1894, 0.7421, 0.2741], ["P", "4e", 0.3448, 0.2266, 0.1265], ["S", "4e", 0.0875, 0.7469, 0.1389], ["S", "4e", 0.1128, 0.736, 0.327], ["S", "4e", 0.2383, 0.5089, 0.5684], ["S", "4e", 0.2493, 0.0279, 0.5906], ["S", "4e", 0.2897, 0.5126, 0.8138], ["S", "4e", 0.2943, 0.5063, 0.3116], ["S", "4e", 0.4437, 0.2503, 0.5908], ["S", "4e", 0.4557, 0.1675, 0.2601]], "relaxed_in": "r²SCAN+rVV10", "starting_structure": "a calculated one from the Materials Project", "slab": {"atoms": 112, "thickness_A": 23.4, "surface_cell": {"a": 6.89, "b": 19.72, "gamma": 90.0}}}, "values": {"surface_energy_J_per_m2": 0.22, "ionisation_energy_eV": 4.51, "electron_affinity_eV": 2.02, "ionisation_energy_hse06_eV": 4.94, "electron_affinity_hse06_eV": 1.72, "gap_at_face_eV": 2.49, "tensile_surface_stress_averaged_over_directions_N_per_m": 0.0, "outer_atoms_move_out_from_slab_middle_A": {"Cs": -0.28}}, "ground_state": {"method": "r²SCAN+rVV10", "program": "our DFT code", "energy_above_hull_meV_per_atom": 0, "magnetic_order_without_4f_moments": "none"}, "run_times": {"this_property": ["The learned potential PET-OMat, first guess at the structure, which DFT may not use (56 atoms): 19 s on 4 vCPUs (AMD EPYC).", "The learned potential PET-OMat, screening and relaxations of candidate slabs, 4 runs: from 2.0 min (at most 128 atoms, 1 face) to 16 min (at most 128 atoms, 13 faces) on 16 vCPUs, summing to 28 min.", "Our DFT code, r²SCAN+rVV10 relaxation in a fixed cell, 8 runs (cell with vacuum): from 57 s (56 atoms, 6 k-points, 5 steps) to 6.8 min (168 atoms, 3 k-points, 7 steps) on 16 vCPUs (Intel Xeon), summing to 22 min.", "Our DFT code, r²SCAN+rVV10 single point, 15 runs: from 17 s (56 atoms, 12 k-points) to 4.0 min (168 atoms, 3 k-points, cell with vacuum) on 16 vCPUs (Intel Xeon), summing to 18 min.", "Our DFT code, r²SCAN+rVV10 single point with band energies, 6 runs: from 21 s (56 atoms, 9 k-points, bands at 1 k-point) to 13 min (168 atoms, 3 k-points, bands at 11 k-points, cell with vacuum) on 16 vCPUs (Intel Xeon), summing to 30 min.", "Our DFT code, HSE06 single point with band energies (56 atoms, 4 k-points, bands at 1 k-point): 6.2 min on 32 vCPUs (Intel Xeon).", "Our DFT code, HSE06 single point, 4 runs (2 k-points, cell with vacuum): from 47 min (56 atoms) to 99 min (112 atoms) on 32 vCPUs (Intel Xeon), summing to 4.7 h.", "Together these used 179 vCPU-hours.", "These runs were for 4 cuts of its faces together."]}}